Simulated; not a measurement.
{"formula": "Ba3Yb2MoO9", "space_group": "P-3m1", "property": "orbital make-up of the electronic states", "method": {"name": "r²SCAN, with Löwdin's projections of the states", "program": "our DFT code", "known_error": "In our tests on 61 crystals, our DFT code and VASP agreed within 0.05 eV on a centre and 1 point on a share nine times in ten, but another choice of orbitals often changes a share by 10 to 60% of itself, and typically moves a centre by 0.1 eV, or by 0.3 for an early metal's d and 0.7 for a metal's p."}, "notes": ["Our DFT code projects the states on free atoms' orbitals, made orthogonal by Löwdin's method, and our own script averages over energy, so counts and shares are approximate.", "A shell's centre is the mean energy of the middle 80% of its filled states, over all its element's atoms, and its marks are the means around their 10% and 90% points. Its count includes its share of the bonds, so a formally empty shell has one too.", "What a shell has below the lowest energy that is counted, as in the 2s bands of N, O and F, is left out, so its count can be short.", "Energies are from the valence-band top, and states are counted down to −12 eV, or −17 for Ba 5p. A shell may have gaps between its marks, so its centre is a mean and needn't be a level. Weight in a distant band can pull a mark far out, and the centre too.", "The shares of the highest filled and the lowest empty state are means over any states that are degenerate with them. Those within 0.3 eV can differ, since a flatter band nearby can outweigh that state.", "The rest of the states lies in shells that aren't named, such as most elements' outer s, or in no orbital, as between the atoms. Most metals' empty p shells aren't projected on, so their neighbours' counts and shares take in part of that weight.", "The empty d shell of Ba is projected on for the shares, and not for the counts.", "The d shells of Ba and Yb are wide enough to take in part of the neighbours' states, so their weight in the filled states can be too high.", "These states are calculated without spin–orbit coupling, which would split Ba 5p and Yb 4f.", "The remaining notes are on the crystal's structure and ground state.", "r²SCAN binds trivalent Yb too weakly, by about 0.6 eV for each Yb atom beyond its usual error, and divalent YbCl₂ by 0.4, in our tests against measurement. It also puts Yb's filled 4f levels too high, which narrows the gap of a compound of divalent Yb or closes it.", "Beside the open 4f shell of trivalent Ce, Eu or Yb, the gap in r²SCAN usually opens at the 4f levels, and was 4 to 8 times too narrow in our tests on five oxides.", "With spin–orbit coupling a gap in r²SCAN is usually too narrow, so it needn't be nearer the real one than the gap without.", "r²SCAN can choose the wrong magnetic order, or give one to a crystal that really has none."], "caution": "The crystal's structure or ground state is in some doubt; see the notes after the results.", "values": {"filled_shells": {"Ba 5p": {"electrons_per_atom": 5.9, "centre_eV": -11.76, "lower_mark_eV": -12.0, "upper_mark_eV": -11.0}, "Yb 5d": {"electrons_per_atom": 1.3, "centre_eV": -3.1, "lower_mark_eV": -7.5, "upper_mark_eV": -1.8}, "Yb 4f": {"electrons_per_atom": 13.0, "centre_eV": -1.37, "lower_mark_eV": -2.6, "upper_mark_eV": -0.3}, "Mo 4d": {"electrons_per_atom": 3.3, "centre_eV": -5.17, "lower_mark_eV": -5.7, "upper_mark_eV": -4.4}, "O 2p": {"electrons_per_atom": 5.0, "centre_eV": -2.67, "lower_mark_eV": -5.1, "upper_mark_eV": -1.1}}, "shares_within_0.3_eV_of_the_valence_band_top_percent": {"Yb 4f": 80, "O 2p": 17, "Yb 5d": 1, "the rest": 1}, "shares_within_0.3_eV_of_the_conduction_band_bottom_percent": {"Yb 4f": 90, "O 2p": 7, "Mo 4d": 1, "Yb 5d": 1, "the rest": 1}, "shares_of_the_highest_filled_state_percent": {"Yb 4f": 65, "O 2p": 32, "Yb 5d": 1, "the rest": 2}, "shares_of_the_lowest_empty_state_percent": {"Yb 4f": 94, "O 2p": 4, "Mo 4d": 1, "the rest": 1}}, "structure": {"cell": {"a": 5.968, "c": 7.312}, "sites": [["Ba", "1a", 0, 0, 0], ["Ba", "2d", "1/3", "2/3", 0.3193], ["Yb", "2d", "1/3", "2/3", 0.8314], ["Mo", "1b", 0, 0, 0.5], ["O", "3e", 0.5, 0, 0], ["O", "6i", 0.1531, 0.8469, 0.6503]], "relaxed_in": "r²SCAN", "starting_structure": "a guess, made by putting other elements into another crystal's structure, and relaxing or resizing it with learned potentials"}, "ground_state": {"method": "r²SCAN", "program": "our DFT code", "energy_above_hull_meV_per_atom": 0, "magnetic_order": "antiferromagnetic", "kind_of_order_is_decided_in_this_method": false}, "notes_on_the_results": {"notes": ["The highest energy at which Ba 5p holds most of the states is −11.46 eV, and the next band begins 5.60 eV above that.", "The remaining notes are on the crystal's structure and ground state.", "The magnetic order is undecided, since the lowest states are too close to rank with confidence.", "The gap depends on the order: in r²SCAN and on the same k-points, another state, with a net moment of 2.0 μB per formula unit, has a gap that is 0.13 eV narrower.", "In its magnetic order, a distortion shifts atoms by up to 0.05 Å, which is averaged out in the structure that is given.", "The ground state's band edges weren't searched for again with spin–orbit coupling, so its gap with that may be too wide."]}, "run_times": {"this_property": ["Our DFT code, r²SCAN single point with density of states, with its SCF unconverged, 2 runs (60 atoms, 48 k-points, 6×6×6 k-mesh for the density of states, spin-polarised): 17 to 23 min each on 16 vCPUs (Intel Xeon).", "Our DFT code, r²SCAN single point with density of states, 2 runs (60 atoms, 48 k-points, 6×6×6 k-mesh for the density of states, spin-polarised): 40 to 47 min each on 32 vCPUs (Intel Xeon).", "Together these used 57 vCPU-hours.", "Of these, the runs added for the analysis of the shells (methods run: r²SCAN) used 27 vCPU-hours.", "Of these, the runs added for the analysis of the band edges (methods run: r²SCAN) used 29 vCPU-hours.", "A calculation may also rest on runs that weren't added for it."]}}